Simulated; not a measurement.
{"formula": "Ba2ZrO4", "space_group": "I4/mmm", "property": "point defect", "of": {"defect": "interstitial Zr"}, "method": {"name": "r²SCAN supercell at one k-point, searched from several starting structures in PBEsol, relaxed in VASP, given its energies by single points in our DFT code, corrected for its size, and set against HSE06's band edges", "program": "VASP 6.6.1 for the supercells' structures, with our DFT code for their energies, our DFT code for the band edges and the permittivity, and pydefect 0.10.1 for the correction", "known_error": "This sort of defect wasn't checked systematically, but donors' levels deeper than 0.1 eV were 0.4 eV from measured ones on average, and anion vacancies' 0.6 eV; formation energies were 0.5 eV off for Schottky and Frenkel pairs, nearly all in halides, and a like calculation of neutral oxygen vacancies was 0.8 eV off. All those tests but the oxygen vacancies' had VASP's energies for the supercells, and not our DFT code's. The cells weren't relaxed again in our DFT code, which would usually change the energies only slightly. A capture's relaxation and emission peak are more sensitive to that."}, "notes": ["Charges from +4 to +2 were calculated, in a supercell of 63 atoms whose images lie 11.2 Å apart. There, at one mean-value k-point, away from Γ, VASP relaxed six defect structures with PBEsol, and then, with r²SCAN, the best at each charge that the defect held. A relaxation stops, often at its first step in the second functional, once it is predicted to gain under 4 meV more in the first or 8 meV in the second, and that gain is counted. One that runs out of steps may have up to 50 meV left. The size correction (after Kumagai and Oba) uses a static permittivity of 20 to 44 by axis.", "Where Zr has a partly filled d or f shell, its levels are less sure, since r²SCAN misplaces such a shell.", "The remaining notes are on the crystal's structure and ground state.", "The gap in r²SCAN is typically 20 to 30% too narrow, by our tests."], "caution": "Some of these results are doubtful; see the notes after them.", "structure": {"cell": {"a": 4.196, "c": 13.474}, "sites": [["Ba", "4e", 0, 0, 0.3527], ["Zr", "2a", 0, 0, 0], ["O", "4c", 0, 0.5, 0], ["O", "4e", 0, 0, 0.1572]], "relaxed_in": "r²SCAN", "starting_structure": "a calculated one from the Materials Project"}, "values": {"host_band_gap_eV": 4.6, "stable_charges": [4, 3, 2, 1], "further_charges_may_be_stable": true, "transition_levels": [{"charges": "+4/+3", "above_valence_band_eV": 3.94, "below_conduction_band_eV": 0.66, "kind": "electron localised at the defect"}, {"charges": "+3/+2", "above_valence_band_eV": null, "below_conduction_band_eV": null}, {"charges": "+2/+1", "above_valence_band_eV": null, "below_conduction_band_eV": null}], "formation_energy_with_fermi_level_at_valence_band_top_eV": {"+4": -9.68, "+3": -5.74, "+2": -1.66, "+1": null}, "formation_energy_with_fermi_level_in_mid_gap_eV": -0.48, "growth_for_these_energies": {"favours_the_defect": "most", "chemical_potentials_from_elements_at_0_K_eV": {"Zr": -1.07}, "in_equilibrium_with": ["elemental Ba", "solid Ba₃Zr₂O₇ from the Materials Project"]}, "opposite_growth": {"chemical_potentials_from_elements_at_0_K_eV": {"Zr": -10.42}, "in_equilibrium_with": ["O₂ gas at 1000 K and 1 bar", "solid BaO from the Materials Project"], "adds_to_formation_energy_eV": 9.36}, "unpaired_electrons": {"+4": 0, "+3": 1, "+2": 0}, "capture_of_a_carrier": {"charge_before": 3, "captures": "hole", "zero_phonon_line_eV": 3.94, "relaxation_energy_eV": 1.3, "mean_phonon_energy_meV": 53, "huang_rhys_factor": 24.7, "classical_barrier_to_nonradiative_capture_eV": 1.33, "emission_peak_if_radiative_eV": 2.63, "emission_width_at_300_K_eV": 0.7}}, "ground_state": {"method": "r²SCAN", "program": "our DFT code", "energy_above_hull_meV_per_atom": 0, "magnetic_order": "none"}, "notes_on_the_results": {"notes": ["Aligned by the mean electrostatic potential, HSE06's valence-band top lies 0.74 eV below r²SCAN's, and its conduction-band bottom 0.24 eV above r²SCAN's, whose gap is 3.63 eV with the supercell's settings. Unless it is said below, a deep level stays put while those edges move, so its depth changes by that edge's shift.", "The formation energies and levels are from single points in our DFT code with r²SCAN, at the same k-point, on the structures that VASP relaxed: the perfect cell's and the defect's at charges of +4, +3 and +2, and also as the trapped electron distorts it. The elements' energies are our DFT code's too, as the chemical potentials are. The structures, the spins, the orbitals that decide which states count, the band masses and the relaxation that follows a capture are VASP's. So are r²SCAN's own gap and band edges above, and the energy by which the perfect crystal traps a carrier, which therefore compares only roughly with the energies here.", "At the level (+4/+3) the electron is localised on a single Zr (one with 5 O neighbours). Its energy is taken from the orbital that it fills, in the distorted cell with that orbital empty, since r²SCAN would spread it out, and moves with the conduction-band bottom from r²SCAN to HSE06. The level (+3/+2) isn't settled, since if the localised electron comes out too deep, it comes out too near the conduction band. The crossing (+4/+2) doesn't depend on that, and lies 4.01 eV above the valence-band top. The level (+2/+1) isn't settled: at a charge of +1, its electron might trap itself in so polar a crystal, and no distortion that would trap it was calculated. It isn't known whether the defect can turn negative.", "At a charge of +4, it has 5 O at 1.99 to 2.38 Å. At a charge of +2, it has 4 O at 2.06 to 2.17 Å, and one Ba atom has moved 1.7 Å away from it. At a charge of +3 the defect has the localised electron. 66% of its orbital is on one Zr, with 7% on one Ba nearby. The Zr's 5 bonds to O, of 1.99 to 2.38 Å, change by between −0.05 and +0.19 Å.", "From its element at 0 K, whatever else that would form, it costs 1.07 eV less.", "At a charge of +3 the defect can capture a hole from the valence-band top, which frees 3.94 eV. The atoms then move, by 2.9 amu^½ Å in mass-weighted distance, and give 1.30 eV to phonons, so the emission peaks at 2.63 eV. Of that relaxation, 0.45 eV is the correction for the cell's size, mostly for the ions' polarisation beyond it. The motion and its forces are only those within the cell. By the forces that set off that motion, the phonons' mean energy is 53 meV, and so the Huang–Rhys factor is 25. That makes the band 0.62 eV wide at half its height in the cold, and 0.70 eV at 300 K. The two states' parabolas cross 1.3 eV up, which is the classical barrier to capture without light. Any error in HSE06's gap passes into these energies. Stiff modes rule the phonons' mean energy, so the Huang–Rhys factor is a lower bound. The hole is taken from its band's edge, though by this method it first traps itself in this crystal, by 0.50 eV, which would lower the zero-phonon line by as much. In our tests in GaN, this method's emission peaks were 0.15 to 0.9 eV too low.", "These further numbers aren't settled. With a calculated band mass of 0.55 free-electron masses, a hydrogen-like model would bind the electron at a charge of +1 by roughly 0.027 eV.", "Whether a charge more negative than +1 is stable isn't known, since that turns on an energy that this method can't give.", "These numbers aren't settled, and are only for information. With the Fermi level at the valence-band top, the formation energy came out at 2.92 eV or less at a charge of +1 and 7.51 eV or less at 0. A bound isn't a run's energy, but that of the next charge with a weakly bound carrier added. Counted from the valence-band top, the runs put the level (+3/+2) at 4.08 eV.", "O₂ is taken as no richer than at 1000 K and 1 bar, and all else is at 0 K. With the Fermi level less than 2.42 eV above the valence-band top its energy is below zero, so it would form until it had pushed the Fermi level back.", "The size correction reaches 1.7 eV, so the energy at a charge of +4 is less sure. The charge +3 is stable by only 0.07 eV, which is within this method's error, so it may not be stable at all. Only its likeliest places were calculated, so a lower one may have been missed. Only the nearest neighbours are listed, so longer bonds may be left out. HSE06 often makes so wide a gap too narrow, by a few tenths of an eV or, in the widest, by over 2 eV, so levels may lie further from one edge or both than is given, and one just inside the true gap may be missed. The edges' error also passes into the formation energies of charged states, and of those with a shallow or localised carrier."]}, "run_times": {"this_property": ["Our DFT code, r²SCAN single point, 6 runs: from 6 s (7 atoms, 72 k-points) to 65 s (64 atoms, 1 k-point, spin-polarised, charged cell) on 4 vCPUs, summing to 3.2 min.", "Our DFT code, HSE06 single point with band energies (7 atoms, 75 k-points, bands at 3 k-points): 19 s on 16 vCPUs (AMD EPYC).", "Our DFT code, r²SCAN single point with band energies, 2 runs (7 atoms, 147 k-points): 5 s (bands at 19 k-points) and 6 s (bands at 4 k-points) on 4 vCPUs.", "Our DFT code, r²SCAN DFPT Γ-point phonons, permittivity and Born charges with their ground state (7 atoms, 72 k-points, 72-point k-mesh for the density and further k-points of its own for the field's response): 48 s on 4 vCPUs (Intel Xeon Platinum 8259CL).", "pydefect, finite-size charge corrections, 15 runs: 2 to 5 s each on 4 vCPUs, summing to 44 s.", "Its runs, timed or not, include those on the perfect crystal, and any on an element, but not those behind its hull of competing phases."]}}